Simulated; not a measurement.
{"formula": "Ba3Sr4Sn4", "space_group": "Immm", "property": "band gap under pressure", "method": {"name": "r²SCAN, from cells of slightly less and more volume with the shape and atoms relaxed, at 0 K", "program": "dft", "known_error": "In our tests of r²SCAN on nine mostly stiff crystals without moments, the gap's dE/d ln V was on average 1.0 eV from the measured one and its dE/dP 7 meV per GPa, though a soft crystal's error per GPa can be many times that."}, "notes": ["The slopes leave out spin–orbit coupling, which can change them."], "caution": "Some of these results are doubtful; see the notes after them.", "values": {"gap_slope_with_pressure_meV_per_GPa": -45.9, "gap_slope_with_log_volume_eV": 1.18, "least_direct_gap_slope_with_log_volume_eV": -0.43, "hydrostatic_bulk_modulus_GPa": 25.8}, "structure": {"cell": {"a": 5.522, "b": 8.72, "c": 18.664}, "sites": [["Ba", "2a", 0, 0, 0], ["Ba", "4j", 0.5, 0, 0.3961], ["Sr", "8l", 0, 0.2856, 0.3262], ["Sn", "4h", 0, 0.1749, 0.5], ["Sn", "4i", 0, 0, 0.2065]], "relaxed_in": "r²SCAN", "starting_structure": "a calculated one from the Alexandria database"}, "ground_state": {"method": "r²SCAN", "program": "dft", "energy_above_hull_meV_per_atom": 47, "band_gap_eV": 0.23, "band_gap_with_spin_orbit_eV": 0.22, "magnetic_order": "none"}, "notes_on_the_results": {"notes": ["With 1% less and more volume (steps of 0.01 in ln V), and the shape and atoms relaxed, the pressure changes by +0.26 and −0.25 GPa, which is a bulk modulus of 25.8 GPa. Each 1% of volume changes a by 0.23%, b by 0.48% and c by 0.29%.", "The r²SCAN gap changes by −12 meV when squeezed and by +12 meV when stretched, so dE/d ln V is 1.18 eV and dE/dP is −45.9 meV per GPa.", "The least direct gap changes by +4 meV when squeezed and by −5 meV when stretched, so its dE/d ln V is −0.43 eV and its dE/dP is 16.5 meV per GPa.", "A slope of under 1 eV in the volume is within the method's error, so even its sign is unsure.", "The remaining notes are on the crystal's structure and ground state.", "In r²SCAN, a gap as narrow as this crystal's is often half the real one, or less."]}, "run_times": {"this_property": ["r²SCAN relaxation in a fixed cell, 6 runs (11 atoms, 96 k-points): from 6 s (1 step) to 28 s (4 steps) on 16 vCPUs, summing to 79 s.", "r²SCAN single point with band energies, 3 runs (11 atoms, 48 k-points, bands at 63 k-points): 8 to 11 s each on 16 vCPUs (AMD EPYC), summing to 30 s.", "Together these used 29 vCPU-minutes."]}}